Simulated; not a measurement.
{"formula": "NaLaMgWO6", "space_group": "C2/m", "property": "Seebeck coefficient against doping and temperature", "of": {"carriers": "holes"}, "method": {"name": "Boltzmann equation at a constant relaxation time, on HSE06's bands with spin–orbit coupling, as our own script fitted them to its levels and r²SCAN's", "program": "The DFT code and BoltzTraP2 26.3.1", "known_error": "In our only tests with gaps over 1 eV in r²SCAN, on three oxides and TiCoSb, whose gaps reach 2.2 eV, it fell short of all 14 measured coefficients, typically by a third."}, "notes": ["BoltzTraP2 interpolated the bands from 210 k-points that symmetry leaves distinct, and misses further points near the edges by about 1 meV.", "Each mass is that of one parabolic band with as many holes and the same conductivity or Seebeck coefficient.", "The values without an axis are for grains of all orientations side by side. In so low a symmetry the axes are the conductivity's principal ones, which are found anew at each doping and temperature.", "While one sign of carrier conducts, the coefficient depends on how the relaxation time changes with energy, and not on its length. The second set of values has scattering in proportion to the density of states, which in doped crystals missed measurements by more, nearly always falling short, and sometimes had the wrong sign.", "Doping only moves the Fermi level in the static crystal's bands, which is crude at 10²¹ per cm³. Phonon drag and polarons are left out, and whether the crystal can be so doped or so heated isn't calculated.", "The remaining notes are on the crystal's structure and ground state.", "In a wide-gap oxide of Ti, V, Nb, Ta, Mo or W, the gap in r²SCAN is typically 0 to 15% below the measured edge of absorption, by our tests."], "caution": "Some of these results are doubtful; see the notes after them.", "values": {"net_doping_per_cm3": [1e+18, 1e+19, 1e+20, 1e+21], "seebeck_coefficient_microvolt_per_K": {"300 K": [734, 536, 339, 152], "600 K": [805, 607, 408, 213], "900 K": [851, 652, 454, 258]}, "seebeck_coefficient_with_scattering_by_density_of_states_microvolt_per_K": {"300 K": [659, 461, 268, 102], "600 K": [763, 564, 367, 179], "900 K": [818, 620, 422, 229]}, "seebeck_coefficient_by_axis_microvolt_per_K": {"best conducting": {"300 K": [725, 527, 331, 147], "600 K": [805, 606, 408, 214], "900 K": [855, 657, 459, 264]}, "second": {"300 K": [727, 529, 332, 142], "600 K": [788, 589, 391, 197], "900 K": [847, 649, 452, 263]}, "third": {"300 K": [771, 573, 376, 182], "600 K": [832, 634, 435, 233], "900 K": [847, 649, 449, 242]}}, "conductivity_over_relaxation_time_1e18_per_ohm_m_s": {"300 K": [0.0072, 0.072, 0.71, 6.3], "600 K": [0.0048, 0.048, 0.48, 4.4], "900 K": [0.0038, 0.038, 0.38, 3.6]}, "conductivity_over_relaxation_time_by_axis_1e18_per_ohm_m_s": {"best conducting": {"300 K": [0.0094, 0.094, 0.92, 7.9], "600 K": [0.0061, 0.061, 0.6, 5.5], "900 K": [0.0048, 0.048, 0.48, 4.6]}, "second": {"300 K": [0.0084, 0.084, 0.83, 7.1], "600 K": [0.0051, 0.051, 0.51, 4.6], "900 K": [0.0037, 0.037, 0.37, 3.6]}, "third": {"300 K": [0.0038, 0.038, 0.38, 3.8], "600 K": [0.0033, 0.033, 0.33, 3.2], "900 K": [0.0028, 0.028, 0.28, 2.6]}}, "fermi_level_below_the_valence_band_top_eV": {"300 K": [-0.16, -0.1, -0.04, 0.03], "600 K": [-0.38, -0.26, -0.14, -0.01], "900 K": [-0.62, -0.44, -0.26, -0.07]}, "conductivity_mass_in_electron_masses": {"300 K": [3.9, 3.9, 4.0, 4.5], "600 K": [5.8, 5.8, 5.9, 6.4], "900 K": [7.5, 7.5, 7.5, 7.9]}, "seebeck_mass_in_electron_masses": {"300 K": [6.4, 6.5, 6.5, 6.2], "600 K": [5.6, 5.6, 5.6, 5.4], "900 K": [5.3, 5.3, 5.3, 5.2]}, "highest_power_factor_over_relaxation_time_1e10_W_per_m_K2_s": {"300 K": 15, "600 K": 20, "900 K": 24}, "doping_at_that_power_factor_per_cm3": {"300 K": 7e+20, "600 K": 1e+21, "900 K": 1e+21}, "seebeck_coefficient_at_that_power_factor_microvolt_per_K": {"300 K": 177, "600 K": 213, "900 K": 258}, "gap_of_these_bands_eV": 4.59}, "structure": {"cell": {"a": 7.768, "b": 7.857, "c": 7.874, "beta": 90.13}, "sites": [["Na", "4g", 0, 0.248, 0], ["La", "4h", 0, 0.2469, 0.5], ["Mg", "4i", 0.252, 0, 0.7547], ["W", "4i", 0.2486, 0, 0.2331], ["O", "4i", 0.0101, 0, 0.2062], ["O", "4i", 0.1969, 0, 0.4941], ["O", "4i", 0.3027, 0, 0.009], ["O", "4i", 0.4902, 0, 0.3083], ["O", "8j", 0.2517, 0.2406, 0.2671]], "relaxed_in": "r²SCAN", "starting_structure": "a measured one from the Crystallography Open Database"}, "ground_state": {"method": "r²SCAN", "program": "dft", "energy_above_hull_meV_per_atom": 0, "magnetic_order": "none"}, "notes_on_the_results": {"notes": ["The bands are r²SCAN's, corrected by a fit to HSE06's own levels at 38 k-points. Near the edges the fit misses a point that is left out of it by about 3 meV, on average.", "The bands have a gap of 4.59 eV, against a gap of 3.52 eV in r²SCAN with spin–orbit coupling. HSE06 places f bands only roughly, so these results would be unreliable if the narrow f bands of La lay near a band edge, which this calculation doesn't tell.", "Within 0.3 eV of their top, the valence bands have maxima at a point near k = (0, 0.81, 0) (2 valleys), at the zone-boundary point k = (0, 0, 0.5) (one valley, 0.14 eV lower), at the zone-boundary point k = (0, 0, 0.5) (one valley, 0.16 eV lower), at a point near k = (0.43, 0.26, 0) (4 valleys, 0.17 eV lower) and further off at other points. Here k is in the reciprocal axes of the conventional cell. Valleys with a barrier of under 15 meV between them count as one.", "The highest power factor is sought among the dopings of 10¹⁷ to 10²¹ per cm³ that give the coefficient the carriers' own sign, and leave the Fermi level within 0.5 eV of the gap. At 600 and 900 K it is still rising at one of those limits."]}, "run_times": {"this_property": ["r²SCAN+SOC single point with band energies, 5 runs (20 atoms, 32 k-points): from 12 s (bands at 8 k-points) to 43 s (bands at 93 k-points) on 16 vCPUs (AMD EPYC), summing to 2.3 min.", "Gaussian-process model of a hybrid's correction to the bands, 3 runs: 2 to 3 s each on 4 vCPUs (Intel Xeon), summing to 7 s.", "HSE06+SOC single point with band energies, 3 runs (20 atoms, 18 k-points, light settings): from 82 s (bands at 9 k-points) to 2.1 min (bands at 12 k-points) on 16 vCPUs, summing to 5.3 min.", "BoltzTraP2, band interpolation and Boltzmann transport (20 atoms, 18 bands, 210 irreducible k-points): 6 s on 4 vCPUs (Intel Xeon).", "BoltzTraP2, band interpolation and search for valleys (20 atoms, 18 bands, 210 irreducible k-points): 2 s on 4 vCPUs (Intel Xeon).", "Together these used 2.1 vCPU-hours."]}}